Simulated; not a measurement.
{"formula": "LaNi2Rh", "space_group": "R-3m", "property": "relaxed structure and formation energy", "method": {"name": "r²SCAN", "program": "dft", "known_error": "On alloys and other crystals with few anions or none in our tests, it missed measured formation enthalpies by 0.05 eV per atom and volumes by 1.5% on average. Its competing phases and elements may have used any of our builds. Put on one zero, their energies agreed within 0.13 meV per atom in nine of ten, but about one magnetic run in fifty ended in another state."}, "notes": ["A learned potential took the relaxation's first steps, and DFT finished it. No distortion of lower symmetry was looked for, except any that an order of spins or orbitals brings, so the crystal may be unstable against one.", "The hull is built from a list of measured and predicted phases of these elements, in the same method. Most of those were relaxed by a learned potential and then loosely by DFT, which in a few left the potential's cell as it was.", "In our tests the cohesive energies of 22 transition metals missed by 0.4 eV per atom on average, and a compound carries its elements' errors in proportion.", "The states at the Fermi level are averaged over about 0.1 eV.", "The formation energy is relative to double hcp La, ferromagnetic fcc Ni and fcc Rh.", "Our list of phases has no other structure of this formula, so none was compared."], "structure": {"cell": {"a": 4.22, "c": 14.165}, "sites": [["La", "3a", 0, 0, 0], ["Ni", "6c", 0, 0, 0.188], ["Rh", "3b", 0, 0, 0.5]], "relaxed_in": "r²SCAN", "before_relaxation": {"source": "a calculated one from the Alexandria database", "space_group": "R-3m", "cell": {"a": 4.261, "c": 14.173}, "sites": [["La", "3a", 0, 0, 0], ["Ni", "6c", 0, 0, 0.1905], ["Rh", "3b", 0, 0, 0.5]]}}, "values": {"formation_energy_eV_per_atom": -0.353, "energy_above_hull_meV_per_atom": 89, "cohesive_energy_eV_per_atom": 5.02, "band_gap_eV": 0.0, "states_at_fermi_level_per_eV_per_atom": 0.56, "unenhanced_sommerfeld_coefficient_mJ_per_K2_per_mol_of_atoms": 1.32, "density_g_per_cm3": 8.19, "volume_Å3_per_atom": 18.21, "magnetic_order": "none", "dimensions_of_bonding": 3, "is_polar": false, "nearest_neighbours_Å": {"Ni–Rh": 2.46, "La–Ni": 2.66}, "neighbours": {"La": "8 Ni (2 at 2.66 and 6 at 3.19 Å, the nearest two 180° apart) and 6 Rh at 3.39 Å", "Ni": "3 Rh at 2.46 Å, 3 Ni at 2.51 Å and 4 La (1 at 2.66 and 3 at 3.19 Å)", "Rh": "6 Ni at 2.46 Å and 6 La at 3.39 Å [distorted icosahedron]"}, "lowest_mixture_of_other_formulas": [{"formula": "LaNi5", "space_group": "P6/mmm", "share_of_atoms": 0.5, "formation_energy_eV_per_atom": -0.235, "structure_is_from": "the Materials Project"}, {"formula": "La2NiRh3", "space_group": "R-3m", "share_of_atoms": 0.5, "formation_energy_eV_per_atom": -0.65, "structure_is_by_analogy": true}], "energy_above_that_mixture_meV_per_atom": 89}, "notes_on_the_results": {"notes": ["No lower state came from starting with parallel or opposed spins."]}, "run_times": {"relaxation_and_ground_state": ["The learned potential PET-OMat, first guess at the structure, which DFT may not use (4 atoms): 9 s on 4 vCPUs (AMD EPYC).", "r²SCAN single point, 9 runs: from 7 s (4 atoms, 784 k-points, light settings) to 27 s (8 atoms, 392 k-points, spin-polarised, light settings) on 4 vCPUs (Intel Xeon), summing to 2.1 min.", "r²SCAN single point, 2 runs (8 atoms, 392 k-points, spin-polarised, light settings): 8 to 15 s each on 16 vCPUs.", "r²SCAN relaxation (4 atoms, 675 k-points, 5 steps): 16 s on 4 vCPUs (Intel Xeon).", "r²SCAN relaxation (4 atoms, 3,125 k-points, 5 steps): 6 s on 16 vCPUs (AMD EPYC).", "r²SCAN single point with band energies (4 atoms, 675 k-points, bands at 317 k-points): 42 s on 4 vCPUs (Intel Xeon).", "Together these used 21 vCPU-minutes."]}}